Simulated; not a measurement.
{"formula": "Sc6Mg2CO", "space_group": "Fm-3m", "property": "orbital make-up of the electronic states", "method": {"name": "r²SCAN, with Löwdin's projections of the states", "program": "our DFT code", "known_error": "In our tests on 61 crystals, our DFT code and VASP agreed within 0.05 eV on a centre and 1 point on a share nine times in ten, but another choice of orbitals often changes a share by 10 to 60% of itself, and typically moves a centre by 0.1 eV, or by 0.3 for an early metal's d and 0.7 for a metal's p."}, "notes": ["Our DFT code projects the states on free atoms' orbitals, made orthogonal by Löwdin's method, and our own script averages over energy, so counts and shares are approximate.", "A shell's centre is the mean energy of the middle 80% of its filled states, over all its element's atoms, and its marks are the means around their 10% and 90% points. Its count includes its share of the bonds, so a formally empty shell has one too.", "What a shell has below the lowest energy that is counted, as in the 2s bands of N, O and F, is left out, so its count can be short.", "Energies are from the Fermi level, and states are counted down to −12 eV. A shell may have gaps between its marks, so its centre is a mean and needn't be a level. Weight in a distant band can pull a mark far out, and the centre too.", "Densities of states are of both spins, and are converged to about 5%, except beside narrow peaks and in dips. Those at the Fermi level are averaged over about 0.1 eV, so beside a steep edge they take in its tail.", "The rest of the states lies in shells that aren't named, such as most elements' outer s, or in no orbital, as between the atoms. Most metals' empty p shells aren't projected on, so their neighbours' counts and shares take in part of that weight.", "The d shell of Sc is wide enough to take in part of the neighbours' states, so its weight in the filled states and at the Fermi level can be too high."], "values": {"filled_shells": {"Sc 3d": {"electrons_per_atom": 1.9, "centre_eV": -1.24, "lower_mark_eV": -4.7, "upper_mark_eV": -0.1}, "C 2p": {"electrons_per_atom": 3.6, "centre_eV": -2.72, "lower_mark_eV": -3.5, "upper_mark_eV": -1.7}, "O 2p": {"electrons_per_atom": 5.0, "centre_eV": -6.19, "lower_mark_eV": -6.3, "upper_mark_eV": -5.1}}, "states_at_the_fermi_level_per_eV_per_atom": 0.77, "mean_states_per_eV_per_atom_in_ranges_from_the_fermi_level": {"−1.5 to 0 eV": 0.74, "−0.3 to 0 eV": 1.33, "0 to 0.3 eV": 0.36, "0 to 1.5 eV": 0.65}, "shares_at_the_fermi_level_percent": {"Sc 3d": 88, "the rest": 12}, "states_at_the_fermi_level_per_eV_per_atom_of_its_element": {"Sc 3d": 1.13, "C 2p": 0.035, "O 2p": 0.009}}, "structure": {"cell": {"a": 9.099}, "sites": [["Sc", "24e", 0.2487, 0, 0], ["Mg", "8c", 0.25, 0.25, 0.25], ["C", "4a", 0, 0, 0], ["O", "4b", 0.5, 0.5, 0.5]], "relaxed_in": "r²SCAN", "starting_structure": "a calculated one from the Alexandria database"}, "ground_state": {"method": "r²SCAN", "program": "our DFT code", "energy_above_hull_meV_per_atom": 0, "magnetic_order": "none"}, "notes_on_the_results": {"notes": ["Within 1.5 eV of the Fermi level the density of states, per eV and atom and averaged over about 0.1 eV, is highest (1.41) at −0.10 eV. It stays above half of that from −0.53 to +0.03 eV. Within 1.5 eV of the Fermi level it is lowest (0.25) at the lower end of that range."]}, "run_times": {"this_property": ["Our DFT code, r²SCAN single point with density of states (10 atoms, 7×7×7 k-mesh, 13×13×13 k-mesh for the density of states): 20 s on 4 vCPUs (AMD EPYC)."]}}